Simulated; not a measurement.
{"formula": "Ti3AlC2", "space_group": "P6_3/mmc", "property": "Seebeck coefficient against doping and temperature", "of": {"carriers": "electrons"}, "method": {"name": "Boltzmann equation at a constant relaxation time, on HSE06's bands with spin–orbit coupling, as our own script fitted them to its levels and r²SCAN's", "program": "The DFT code and BoltzTraP2 26.3.1", "known_error": "In our tests on five undoped semimetals at 300 K, it had the wrong sign in two, and missed the measured coefficients by 8 to 79 μV/K, while it gave another, Fe₂VAl, a false gap of about 1 eV. In later tests with the DFT code on ScAs and WSi₂, whose bands overlap by over 1 eV, it had the right signs, and missed their small coefficients by up to 7 μV/K. Our only test on a doped crystal whose bands overlap by over 0.1 eV in r²SCAN was Cu₃SbSe₄, which is really a semiconductor, and there it missed measured coefficients by up to 370 μV/K. Our checks add no k-points between the lines that a note describes, so a value can occasionally be off by several times what they show, above all where many bands cross near an edge, as in a supercell."}, "notes": ["Each mass is that of one parabolic band with as many electrons and the same conductivity or Seebeck coefficient. Those are of the electrons alone, and count the undoped crystal's own among them. The Seebeck mass is null where no such band was found.", "The values without an axis are for grains of all orientations side by side.", "While one sign of carrier conducts, the coefficient depends on how the relaxation time changes with energy, and not on its length. The second set of values has scattering in proportion to the density of states, which in doped crystals missed measurements by more, nearly always falling short, and sometimes had the wrong sign. Among undoped semimetals it had the measured sign in CoSi, NbP, NbAs, TaAs and ScAs, but on r²SCAN's bands not in Fe₂VAl.", "Doping only moves the Fermi level in the static crystal's bands, which is crude at 10²¹ per cm³. Phonon drag and polarons are left out, and whether the crystal can be so doped or so heated isn't calculated."], "caution": "Some of these results are doubtful; see the notes after them.", "structure": {"cell": {"a": 3.069, "c": 18.631}, "sites": [["Ti", "2a", 0, 0, 0], ["Ti", "4f", "1/3", "2/3", 0.1271], ["Al", "2b", 0, 0, 0.25], ["C", "4f", "1/3", "2/3", 0.5694]], "relaxed_in": "r²SCAN", "starting_structure": "a calculated one from the Materials Project"}, "values": {"net_doping_per_cm3": [1e+18, 1e+19, 1e+20, 1e+21], "seebeck_coefficient_microvolt_per_K": {"300 K": [8, 8, 8, 2], "600 K": [11, 11, 10, 5], "900 K": [12, 12, 12, 7]}, "seebeck_coefficient_with_scattering_by_density_of_states_microvolt_per_K": {"300 K": [6, 6, 5, 1], "600 K": [12, 12, 12, 8], "900 K": [14, 14, 14, 12]}, "seebeck_coefficient_by_axis_microvolt_per_K": {"a": {"300 K": [10, 10, 9, 4], "600 K": [13, 13, 13, 7], "900 K": [15, 15, 15, 11]}, "c": {"300 K": [-6, -6, -6, -13], "600 K": [-11, -11, -12, -22], "900 K": [-17, -17, -18, -28]}}, "conductivity_over_relaxation_time_1e18_per_ohm_m_s": {"300 K": [260, 260, 260, 250], "600 K": [270, 270, 270, 260], "900 K": [280, 280, 280, 270]}, "conductivity_over_relaxation_time_by_axis_1e18_per_ohm_m_s": {"a": {"300 K": [360, 360, 360, 340], "600 K": [370, 370, 370, 360], "900 K": [380, 380, 380, 370]}, "c": {"300 K": [65, 65, 65, 69], "600 K": [69, 69, 69, 73], "900 K": [75, 75, 75, 79]}}, "undoped_seebeck_coefficient_microvolt_per_K": {"300 K": 8, "600 K": 11, "900 K": 12}, "undoped_seebeck_coefficient_with_scattering_by_density_of_states_microvolt_per_K": {"300 K": 6, "600 K": 12, "900 K": 14}, "undoped_seebeck_coefficient_by_axis_microvolt_per_K": {"a": {"300 K": 10, "600 K": 13, "900 K": 15}, "c": {"300 K": -6, "600 K": -11, "900 K": -17}}, "undoped_conductivity_over_relaxation_time_1e18_per_ohm_m_s": {"300 K": 260, "600 K": 270, "900 K": 280}, "undoped_conductivity_over_relaxation_time_by_axis_1e18_per_ohm_m_s": {"a": {"300 K": 360, "600 K": 370, "900 K": 380}, "c": {"300 K": 65, "600 K": 69, "900 K": 75}}, "undoped_carriers_of_each_sign_per_cm3": {"300 K": 7.8e+21, "600 K": 7.9e+21, "900 K": 8e+21}, "fermi_level_above_the_conduction_band_bottom_eV": {"300 K": [1.36, 1.36, 1.37, 1.42], "600 K": [1.36, 1.36, 1.37, 1.42], "900 K": [1.36, 1.36, 1.37, 1.41]}, "conductivity_mass_in_electron_masses": {"300 K": [2.0, 2.0, 2.0, 2.0], "600 K": [1.9, 1.9, 1.9, 1.9], "900 K": [1.8, 1.8, 1.8, 1.8]}, "seebeck_mass_in_electron_masses": {"300 K": [null, null, null, 1.8], "600 K": [0.47, 0.48, 0.55, 1.3], "900 K": [0.48, 0.49, 0.53, 0.93]}, "overlap_of_these_bands_eV": 2.46}, "ground_state": {"method": "r²SCAN", "program": "dft", "energy_above_hull_meV_per_atom": 0, "magnetic_order": "none"}, "notes_on_the_results": {"notes": ["The bands are r²SCAN's, corrected by a fit to HSE06's own levels at 51 k-points. Near the edges the fit misses a point that is left out of it by about 20 meV, on average.", "The bands have an overlap of 2.46 eV, against an overlap of 1.89 eV in r²SCAN with spin–orbit coupling. A narrow gap or an overlap can change much with the method, and these results with it.", "The sums count the calculated bands' states within 1.2 eV of the band edges, with BoltzTraP2's limit on the Fermi function's argument (fd._FD_XMAX) set to 60. For the second set, our script finds the mean squared velocity at each energy in bins of 0.005 meV, on up to eight randomly shifted k-meshes.", "BoltzTraP2 interpolated the bands from 1,845 k-points that symmetry leaves distinct, and misses further points in and around the overlap by about 3 meV. The crystal's lattice planes lie up to 18.6 Å apart, so each k-point near a band edge was put on a line of 16 across the zone, at right angles to those planes. As a check, the sums were repeated with lines of half as many, and with a Fourier series that is smoother from one line to the next, and on a coarser mesh of the interpolated bands, each time with other random shifts. That changes the given tables of Seebeck coefficients and conductivities by 4% or less, with a coefficient's size taken as at least 86 μV/K and at most 500.", "If the real crystal has a gap, even HSE06 may leave it too narrow or closed, since the structure was relaxed without one, which can move the bonds that set it.", "The undoped crystal's own electrons and holes change the coefficient by 10 μV/K or more up to 10²¹ per cm³ at 300 K, up to 10²¹ at 600 K and up to 10²¹ at 900 K, and the second set's often at heavier doping and lower temperature too. Those values, of which some even have their sign reversed, hang on the overlap, and on giving electrons and holes the same relaxation time.", "The undoped values hang on the overlap, and the coefficient above all on the assumption that electrons and holes have the same relaxation time.", "No doping that was calculated gives the coefficient the carriers' own sign, so they have no power factor."]}, "run_times": {"this_property": ["r²SCAN+SOC single point with band energies, 19 runs (12 atoms, 588 k-points): from 15 s (bands at 7 k-points) to 78 s (bands at 129 k-points) on 16 vCPUs, summing to 11 min.", "Gaussian-process model of a hybrid's correction to the bands, 4 runs: 1 to 2 s each on 4 vCPUs (Intel Xeon), summing to 5 s.", "HSE06+SOC single point with band energies, 3 runs (12 atoms, 36 k-points, light settings): from 5.1 min (bands at 18 k-points) to 5.7 min (bands at 13 k-points) on 16 vCPUs (AMD EPYC), summing to 16 min.", "BoltzTraP2, band interpolation and Boltzmann transport, 4 runs (12 atoms, 21 bands): from 1.8 min (1,409 irreducible k-points) to 2.8 min (1,845 irreducible k-points) on 4 vCPUs (AMD EPYC), summing to 9.8 min.", "Together these used 8.0 vCPU-hours."]}}